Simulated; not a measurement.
{"property": "capture of carriers at a defect's level", "host": "rhombohedral LaAlO₃", "formula": "LaAlO3", "space_group": "R-3c", "defect": "Cu on a site of Al", "symbol": "Cu_Al", "level": "(-1/-2)", "series": ["Capture at the levels of Cu_Al in rhombohedral LaAlO₃", "Capture at the (-1/-2) level of Cu_Al in rhombohedral LaAlO₃, alone and with a neighbouring defect", "Capture at the (-1/-2) level of defects on a site of Al in rhombohedral LaAlO₃", "Capture at the (-1/-2) level of Cu on a cation's site, in several hosts"], "method": "Every value is calculated by DFT, and not measured, in our plane-wave PAW DFT code. Each is under its method's name: the screened hybrid HSE06; DD-r²SCAN, which is r²SCAN with a share of 1/ε∞ = 0.226 of unscreened exact exchange; the middle-range hybrid HISS; or plain r²SCAN, whose gap is too narrow. The cell has 160 sites, on r²SCAN's lattice, with one mean-value k-point and smooth cutoffs centred on 510 eV (HSE06 and HISS) and 540 eV (DD-r²SCAN and r²SCAN). Each charge's start came from a search of many sites, shapes and spins in r²SCAN and HSE06. HSE06 relaxed those starts. To find two states that a downhill path joins, one charge's structure is then given the other charge and relaxed. Each method relaxed both states at those spins, and followed each along the line through the minima, with closed shells kept unpolarised. Lower electronic states were searched for at both minima's structures, and not at the other points. The points take a looser SCF tolerance than the default, which moved a test's energy by under 0.2 meV. Where the carrier leaves its orbital on the defect, the difference of the two curves is extended as a straight line. Levels have Kumagai and Oba's correction (Phys. Rev. B 89, 195205), and count from that method's own band edges. The ions beyond the cell are added, as a second vibration that a point charge displaces, to the relaxation energies, Huang–Rhys factors, light, barriers and cross-sections. Cross-sections follow Alkauskas, Yan and Van de Walle (Phys. Rev. B 90, 075202), on each method's anharmonic curves. All take HSE06's electron–phonon coupling with the bands within 26 meV of the edge, uncorrected for the cell's charge, and a point charge's Sommerfeld factor at HSE06's harmonic mean mass. That analysis is by our own code. There is no spin–orbit coupling, dispersion term, vibrational entropy or narrowing of the gap by vibrations.", "lab_check": {"result": "This kind missed most of the marks that were set before it was compared with measurements. Only its levels passed. The figures are HSE06's, mostly for Si, Ge and GaN, and no gate oxide or silicon nitride was checked.", "levels": "Passed in HSE06 and DD-r²SCAN, and missed in the other two. 55 of 57 were found, and missed by 0.13 eV on average (10% of the gap), and by up to 0.67. DD-r²SCAN's missed by 0.13, HISS's by 0.18 and r²SCAN's by 0.28. Differences within a host missed by 0.14 eV, which is 90% of their mean size, though those over 0.2 eV had the right sign in 93% of pairs. The only three in oxides (Ga₂O₃ and ZnO) were all about 0.4 eV too shallow (34 to 71% of their depth). HSE06's gaps of GaN and AlN are 8% too narrow, and the other hybrids' 5 to 16% too wide. Oxides' gaps may be further off.", "relaxation_energies": "Missed. 20 were too large by 0.17 eV on average (53% of the measured mean), as an offset and not a factor, and the other hybrids' were larger still. In GaN about 0.07 eV of that comes from how the measured ones are defined. Changes within a host were good to 28%, and those over 0.1 eV had the right sign in 96% of pairs. Ten phonon energies were 37% too low, largely as they leave out the ions beyond the cell.", "light": "Missed. All 16 energies were too low, by 0.45 eV on average (17%; DD-r²SCAN's missed by 12% and HISS's by 11%) and by up to 1.3 in ZnO, though changes over 0.2 eV within a host all had the right sign. Ten widths in GaN were within 11% on average, but their order was unreliable.", "cross_sections": "Missed badly. 30 of 44 got a value. The 16 that release under three times their relaxation energy were off by a median factor of 10, and by up to 10⁵. The other 14 were off by a median factor of about 6,000, and by up to 10¹⁰ or more, nearly all too low, as were all 7 at attractive centres.", "barriers": "Missed. The cross-sections' own had a value for only 11, which missed by 0.02 eV on average, or as much as their size. Of the 16 classical barriers on the curves, 8 were under 0.1 eV, and the rest were 0.12 to 2.3 eV. So a high barrier or a small cross-section here doesn't show that the real capture is slow."}, "known_error": "A random sample, of 69 levels of 25 defects, was repeated in HSE06 in a cell about twice as large, at one k-point. In gaps over 2 eV the levels moved by 0.3% of the gap on average, the relaxation energies by 1.5% of their mean and the barriers by 5% of theirs. In narrower gaps those were 1.3%, 7% and 27%, the last mostly in a few cases. Cross-sections typically moved under twofold, but at worst by over 10⁵ (in Ge). By the later, fuller set of those repeats, about one in nine distances between the minima, and one in seven Huang–Rhys factors, moved by 10% or more. Searching 26 crossings in all coordinates changed their barriers by about 20% of their mean, and lowered 5 by over 0.1 eV. In a small cell, VASP's HSE06 repeated 172 sums of the two relaxation energies to 0.3% of their mean in the wider gaps, and to 0.5% in the narrower. In one more it ended in another electronic state, and was 55% higher. A barrier that rests on an extended curve is rough. Searching 47 defects again, with three times the random moves, found a state that was over 0.1 eV lower at 5 of their 154 stable charges (3%), all in oxides.", "definitions": "Q is the mass-weighted distance along the straight line from the higher charge's minimum (x = 0) to the lower's (x = 1). A charge's relaxation energy is its energy at the other's structure above its own minimum. Its phonon energy is from the cell's curvature along Q about that minimum, and its Huang–Rhys factor counts the phonons in its relaxation. A barrier on the curves is the least classical energy at which the two states meet, with the carrier at its band's edge. Tunnelling or a crossing off the line can make a real activation energy far lower, and a repulsive centre's field adds to it. Marcus's is (released − λ)²/4λ, for the mean relaxation energy λ, where the two are within twofold. A capture is inverted if it releases more than the final charge's relaxation energy. Light's energies are vertical ones, between the level and that band's edge. They're given where they lie in the gap and both charges keep the carrier on the defect, and don't show that it glows. A width is at half height, for a Gaussian. It takes one vibration along the line for all those in the cell, and so is narrower than they would give wherever soft and stiff ones both take part. A cross-section is for direct capture by many phonons alone, into one final structure, and is the coefficient over √(3kT/m), with the density-of-states mass. It leaves out capture through excited or hydrogen-like states, other vibrations, Auger capture and light, so a real one can be far larger. The carrier is taken to be in its band, though many oxides trap holes by themselves. A host's atom between the sites, with an empty site beside it, has sometimes just swung aside by about 1 Å, with its bonds whole. A small v is a vacancy.", "band_gap_eV": {"HSE06": 5.47, "DD-r²SCAN": 6.24, "HISS": 6.16, "r²SCAN": 4.39}, "level_above_valence_band_eV": {"HSE06": 4.27, "DD-r²SCAN": 5.01, "HISS": 4.91, "r²SCAN": 3.45}, "distance_between_the_minima_u½Å": {"HSE06": 3.44, "DD-r²SCAN": 2.5, "HISS": 2.61, "r²SCAN": 2.4}, "longest_move_of_an_atom_Å": {"HSE06": 0.15, "DD-r²SCAN": 0.15, "HISS": 0.15, "r²SCAN": 0.14}, "part_of_each_relaxation_energy_from_ions_beyond_the_cell_eV": 0.33, "states": [{"charge": -1, "net_spin_μB": 1, "structure_in_HSE06": "One Cu lies on a 6-fold site of Al, with 6 O at 1.98 to 2.10 Å.", "relaxation_energy_eV": {"HSE06": 1.19, "DD-r²SCAN": 1.23, "HISS": 1.28, "r²SCAN": 1.04}, "phonon_energy_meV": {"HSE06": 25, "DD-r²SCAN": 35, "HISS": 35, "r²SCAN": 33}, "Huang_Rhys_factor": {"HSE06": 38.0, "DD-r²SCAN": 30.0, "HISS": 32.0, "r²SCAN": 26.0}}, {"charge": -2, "net_spin_μB": 0, "structure_in_HSE06": "One Cu lies on a 6-fold site of Al, with 6 O at 2.09 Å.", "relaxation_energy_eV": {"HSE06": 1.18, "DD-r²SCAN": 1.19, "HISS": 1.25, "r²SCAN": 0.96}, "phonon_energy_meV": {"HSE06": 25, "DD-r²SCAN": 34, "HISS": 34, "r²SCAN": 31}, "Huang_Rhys_factor": {"HSE06": 39.0, "DD-r²SCAN": 30.0, "HISS": 32.0, "r²SCAN": 25.0}}], "electron_capture": {"reaction": "Cu_Al(-1) + e⁻ → Cu_Al(-2)", "centre": "repulsive", "energy_released_eV": {"HSE06": 1.19, "DD-r²SCAN": 1.23, "HISS": 1.25, "r²SCAN": 0.94}, "barrier_on_the_curves_eV": {"HSE06": 0.0, "DD-r²SCAN": 0.0, "HISS": 0.0, "r²SCAN": 0.0}, "Marcus's_barrier_eV": {"HSE06": 0.0, "DD-r²SCAN": 0.0, "HISS": 0.0, "r²SCAN": 0.0}, "absorbed_light_that_frees_the_carrier_eV": {"HSE06": 2.38, "DD-r²SCAN": 2.46, "HISS": 2.53, "r²SCAN": 1.98}, "doubts_on_the_cross_section": "The coupling is that of one of several orbitals of nearly the same energy, so the carrier's own may differ.", "direct_multiphonon_cross_section_at_300_K_cm²": {"HSE06": 9.8e-17, "DD-r²SCAN": 5.1e-17, "HISS": 5.4e-17, "r²SCAN": 5.4e-17}, "its_range_among_the_hybrids_in_decades": 0.3, "in_HSE06": {"coupling_eV_per_u½Å": 0.0066, "coupling_taken_at": "Cu_Al(-2)", "Sommerfeld_factor_at_300_K": 0.12, "coefficient_at_300_K_cm³_per_s": 1.5e-09, "cross_section_cm²": {"150 K": 7e-17, "450 K": 1e-16}, "its_activation_energy_near_300_K_eV": 0.01}}, "hole_capture": {"reaction": "Cu_Al(-2) + h⁺ → Cu_Al(-1)", "centre": "attractive", "energy_released_eV": {"HSE06": 4.27, "DD-r²SCAN": 5.01, "HISS": 4.91, "r²SCAN": 3.45}, "barrier_rests_on_an_extended_curve_in": "HSE06, DD-r²SCAN, HISS and r²SCAN", "barrier_on_the_curves_eV": {"DD-r²SCAN": "over 2.5", "HISS": "over 2.5"}, "Marcus's_barrier_eV": {"HSE06": 2.01, "DD-r²SCAN": "over 2.5", "HISS": "over 2.5", "r²SCAN": 1.5}, "emitted_light_eV": {"HSE06": 3.08, "DD-r²SCAN": 3.78, "HISS": 3.63, "r²SCAN": 2.41}, "its_width_at_0_K_eV": {"HSE06": 0.5, "DD-r²SCAN": 0.56, "HISS": 0.56, "r²SCAN": 0.52}, "absorbed_light_that_frees_the_carrier_eV": {"HSE06": 5.45, "DD-r²SCAN": 6.2}, "doubts_on_the_cross_section": "In HSE06 the capture releases over three times its relaxation energy, where one vibration gives far too little, and other routes usually take over. An attractive centre often captures much faster through its hydrogen-like states.", "direct_multiphonon_cross_section_at_300_K_cm²": {"HSE06": "under 1e-24", "DD-r²SCAN": "under 1e-24", "HISS": "under 1e-24", "r²SCAN": "under 1e-24"}, "in_HSE06": {"coupling_eV_per_u½Å": 0.0012, "coupling_taken_at": "Cu_Al(-1)", "Sommerfeld_factor_at_300_K": 15.0}}, "agreement_between_methods": {"the_level_lies": {"in the gap's upper half": "HSE06, DD-r²SCAN, HISS and r²SCAN"}, "the_lower_barrier_on_the_curves_is": {"the electron's": "HSE06, DD-r²SCAN, HISS and r²SCAN"}, "the_electron's_capture_is": {"inverted": "HSE06 and DD-r²SCAN", "not inverted": "HISS and r²SCAN"}, "the_hole's_capture_is": {"inverted": "HSE06, DD-r²SCAN, HISS and r²SCAN"}, "range_of_λ_among_the_hybrids_as_percent_of_its_mean": 6}, "atoms_in_HSE06": {"orbital_that_takes_the_carrier": "By Löwdin's projections at x = 0.5 and one k-point, which can make like atoms differ, it has 76% on Cu1 (mostly d), 5% on O2 (mostly p) and 5% on O1 (mostly p), and 0% on the half of the atoms that is furthest from the defect.", "bonds_and_near_distances_that_change_most_Å_from_-1_to_-2": ["O9–La2 2.664 → 2.810", "O10–La1 2.664 → 2.810", "La2–O1 2.732 → 2.603", "La1–O2 2.732 → 2.604", "La4–O7 2.667 → 2.794", "La3–O8 2.667 → 2.794"], "columns": "atom | place at x = 0, in Å from the defect's middle | move to x = 1, in Å | moments at x = 0 and 1, in μB | Bader charges likewise", "nearest_atoms": ["Cu1 | 0.00 0.00 0.00 | 0.00 0.00 0.00 | 0.77 0.00 | 1.28 0.74", "O1 | -0.20 1.65 1.07 | -0.07 0.05 0.12 | 0.05 0.00 | -1.48 -1.50", "O2 | 0.20 -1.65 -1.07 | 0.07 -0.05 -0.12 | 0.05 0.00 | -1.48 -1.50", "O3 | 1.25 0.97 -1.20 | 0.08 0.12 0.01 | 0.05 0.00 | -1.48 -1.50", "O4 | -1.25 -0.97 1.20 | -0.08 -0.12 -0.01 | 0.05 0.00 | -1.48 -1.50", "O5 | 1.62 -0.60 1.18 | -0.01 -0.02 0.00 | 0.00 0.00 | -1.50 -1.50", "O6 | -1.62 0.60 -1.18 | 0.01 0.02 0.00 | 0.00 0.00 | -1.50 -1.50", "La1 | -0.01 0.02 -3.23 | 0.01 -0.02 0.08 | 0.00 0.00 | 2.19 2.18", "La2 | 0.01 -0.02 3.23 | -0.01 0.02 -0.08 | 0.00 0.00 | 2.19 2.18", "La3 | -2.66 1.54 1.06 | 0.02 -0.02 -0.01 | 0.00 0.00 | 2.19 2.18", "La4 | 2.66 -1.54 -1.06 | -0.02 0.02 0.01 | 0.00 0.00 | 2.19 2.18", "La5 | 0.01 -3.07 1.08 | -0.01 0.02 -0.03 | 0.00 0.00 | 2.19 2.18", "La6 | -0.01 3.07 -1.08 | 0.01 -0.02 0.03 | 0.00 0.00 | 2.19 2.18", "La7 | 2.68 1.54 1.09 | -0.04 -0.01 -0.03 | 0.00 0.00 | 2.19 2.18", "O7 | 1.45 -2.47 -3.25 | -0.01 -0.08 -0.11 | 0.00 0.00 | -1.60 -1.59", "O8 | -1.45 2.47 3.25 | 0.01 0.08 0.11 | 0.00 0.00 | -1.60 -1.59", "O9 | -0.15 -1.52 5.42 | -0.02 -0.04 0.06 | 0.00 0.00 | -1.60 -1.60", "O10 | 0.15 1.52 -5.42 | 0.02 0.04 -0.06 | 0.00 0.00 | -1.60 -1.60"]}, "curves_in_HSE06": {"columns": "x | Q in u½Å | the cell's energy in eV above its own minimum, of Cu_Al(-1) | of Cu_Al(-2). Brackets mark a point that the curve leaves out, as one charge's electrons are changing their state there or before it, and a dash one that wasn't obtained.", "points": ["-1.62 | -5.58 | 2.618 | (5.319)", "-1.21 | -4.17 | 1.413 | (3.918)", "-0.81 | -2.78 | 0.610 | (2.729)", "-0.40 | -1.37 | 0.145 | 1.665", "0.00 | 0.00 | 0.000 | 0.855", "0.25 | 0.86 | 0.056 | 0.483", "0.50 | 1.72 | 0.221 | 0.215", "0.75 | 2.58 | 0.493 | 0.054", "1.00 | 3.44 | 0.862 | 0.000", "1.40 | 4.82 | (1.557) | 0.143", "1.82 | 6.26 | – | 0.606", "2.24 | 7.70 | – | 1.409", "2.67 | 9.18 | – | 2.611"]}, "host_crystal": {"primitive_cell_Å": ["-2.6844 1.5498 4.3704", "-2.6844 -1.5498 -4.3704", "0.0000 -3.0997 4.3704"], "supercell_matrix": [[-1, 1, -1], [-1, 1, 3], [3, 1, -1]], "nearest_image_Å": 13.1, "means_over_directions_in_r²SCAN": {"optical_permittivity": 4.42, "static_permittivity": 27.1, "mean_longitudinal_optical_phonon_meV": 78}, "masses_of_one_band_and_valley_in_HSE06": {"electron": {"density_of_states": 0.57, "harmonic_mean": 0.56}, "hole": {"density_of_states": 2.6, "harmonic_mean": 1.6}}}, "run_times": ["HSE06 relaxation and search for lower electronic states in our DFT code, 3 runs (160 atoms): 29 to 40 s each on one H100.", "HSE06 in our DFT code: both charges' relaxations, the points of both curves, and the searches for lower electronic states (160 atoms): 227 s on one H100.", "HSE06 relaxation of the perfect supercell, and band edges in the primitive cell, in our DFT code (160 atoms): 13 s on one H100.", "HSE06 electron–phonon couplings with the band edges in our DFT code (160 atoms): 164 s on one H100.", "DD-r²SCAN in our DFT code: both charges' relaxations, the points of both curves, and the searches for lower electronic states (160 atoms): 335 s on one H100.", "DD-r²SCAN relaxation of the perfect supercell, and band edges in the primitive cell, in our DFT code (160 atoms): 14 s on one H100.", "HISS in our DFT code: both charges' relaxations, the points of both curves, and the searches for lower electronic states (160 atoms): 379 s on one H100.", "HISS relaxation of the perfect supercell, and band edges in the primitive cell, in our DFT code (160 atoms): 25 s on one H100.", "r²SCAN in our DFT code: both charges' relaxations, the points of both curves, and the searches for lower electronic states (160 atoms): 1,513 s on 32 vCPUs (AMD EPYC 9755).", "r²SCAN relaxation of the perfect supercell, and band edges in the primitive cell, in our DFT code (160 atoms): 40 s on 32 vCPUs (Intel Xeon)."]}